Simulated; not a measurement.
{"formula": "GaSiP3", "space_group": "Pnma", "property": "band gap", "method": {"name": "HSE06, without phonons or spin–orbit coupling, but for the values that name the coupling", "program": "dft", "known_error": "In our tests on 27 semiconductors to which it gave under 1 eV, HSE06 missed the measured gap by 0.2 eV on average."}, "notes": ["HSE06's band edges were sought on its k-mesh, at points where the ground state's bands lie at or near their edges, and where its own levels pointed to a narrower gap. So a place that symmetry doesn't fix is usually taken from those bands, and is only rough.", "The change that spin–orbit coupling makes to the gap is from HSE06 made self-consistent with it.", "Coordinates of k are in the reciprocal axes of the conventional cell."], "caution": "The crystal's structure or ground state is in some doubt; see the notes after the results.", "structure": {"cell": {"a": 5.83, "b": 9.997, "c": 6.263}, "sites": [["Ga", "4a", 0, 0, 0], ["Si", "4c", 0.0047, 0.25, 0.4286], ["P", "4c", 0.1165, 0.25, 0.0873], ["P", "8d", 0.1089, 0.0608, 0.6013]], "relaxed_in": "r²SCAN", "starting_structure": "a calculated one from the Alexandria database"}, "values": {"band_gap_eV": 0.31, "gap_type": "indirect", "valence_top_at": "Γ", "conduction_bottom_at": "zone-boundary point k = (0.5, 0, 0.5)", "least_direct_gap_eV": 1.26, "least_direct_gap_at": "near k = (0.17, 0.07, 0.12)", "band_gap_with_spin_orbit_eV": 0.31, "least_direct_gap_with_spin_orbit_eV": 1.26}, "ground_state": {"method": "r²SCAN", "program": "dft", "energy_above_hull_meV_per_atom": 103, "band_gap_eV": 0.0, "magnetic_order": "none"}, "notes_on_the_results": {"notes": ["The remaining notes are on the crystal's structure and ground state.", "The ground state's bands, in r²SCAN, touch or overlap only slightly, and that functional can close a real gap."]}, "run_times": {"this_property": ["HSE06 single point with band energies, 3 runs (20 atoms): from 14 s (12 k-points, bands at 8 k-points) to 34 s (75 k-points, bands at 8 k-points) on 16 vCPUs (AMD EPYC), summing to 75 s.", "r²SCAN+SOC single point with band energies (20 atoms, 36 k-points, with a search for the band edges over many further k-points): 21 s on 16 vCPUs (AMD EPYC).", "HSE06+SOC single point with band energies (20 atoms, 32 k-points, bands at 1 k-point): 1.7 min on 32 vCPUs (AMD EPYC).", "Together these used 79 vCPU-minutes."]}}